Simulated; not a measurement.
{"formula": "Ac2NI3", "space_group": "C2/m", "property": "Bader charges", "method": {"name": "r²SCAN+rVV10, with Bader's analysis of the density", "program": "our DFT code", "known_error": "In our tests on over 100 crystals, our DFT code's and VASP's mean charges of an element differed by 0.01 e in the median, and by about 0.3 e at most, in perchlorates, where our DFT code's match a calculation with all the electrons."}, "notes": ["Sites are numbered by element in the order of the structure's list, and are given only where an element's atoms differ by 0.05 e or more.", "A Bader charge is not an oxidation state: in a salt it's usually smaller, and in an alloy it also counts how the atoms share the space.", "Our own script averages the atoms' charges, and gives any maximum of the density on a bond between two like atoms of a non-metal or metalloid to those atoms.", "The values leave out spin–orbit coupling.", "The remaining notes are on the crystal's structure and ground state.", "The gap of a halide in r²SCAN+rVV10 is typically 25 to 35% too narrow, by our tests."], "caution": "The crystal's structure or ground state is in some doubt; see the notes after the results.", "values": {"mean_charges_e": {"Ac": 1.99, "N": -1.88, "I": -0.7}, "charges_of_unlike_sites_e": {"Ac1": 1.95, "Ac2": 2.03}, "mean_basin_volumes_Å3": {"Ac": 25.9, "N": 21.1, "I": 47.8}}, "structure": {"cell": {"a": 18.804, "b": 4.33, "c": 12.296, "beta": 119.75}, "sites": [["Ac", "4i", 0.081, 0, 0.4533], ["Ac", "4i", 0.3689, 0, 0.2198], ["N", "4i", 0.0698, 0, 0.6471], ["I", "4i", 0.1593, 0, 0.016], ["I", "4i", 0.2665, 0, 0.3782], ["I", "4i", 0.4499, 0, 0.7746]], "relaxed_in": "r²SCAN+rVV10", "starting_structure": "a calculated one from the Open Quantum Materials Database"}, "ground_state": {"method": "r²SCAN+rVV10", "program": "our DFT code", "energy_above_hull_meV_per_atom": 62, "magnetic_order": "none"}, "notes_on_the_results": {"notes": ["The remaining notes are on the crystal's structure and ground state.", "The crystal's strongest bonds, judged by their lengths, formed layers before its relaxation, and now form a three-dimensional network.", "The crystal lies 62 meV per atom above another structure of this formula, one built by analogy with a form of Gd₂NBr₃, in space group P-1."]}, "run_times": {"this_property": ["Our DFT code, r²SCAN+rVV10 single point with Bader charges (12 atoms, 108 k-points): 49 s on 16 vCPUs (Intel Xeon)."]}}